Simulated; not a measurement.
{"property": "hyperfine couplings of a paramagnetic defect, as ESR and ENDOR would see them", "host": "cubic BN", "formula": "BN", "defect": "B on a site of N", "symbol": "B_N", "charge": -1, "spin_S": "1/2", "method": "Every coupling is calculated by DFT, and not measured, in the plane-wave PAW program VASP 6.6.1 (a patched build), with the tensors as in Szász, Hornos, Marsman and Gali (Phys. Rev. B 88, 075202). Each is under its method's name: the screened hybrid HSE06; DD-PBE0, an unscreened hybrid with a share of 1/ε∞ = 0.224 of exact exchange (with ε∞ from r²SCAN in our DFT code); the meta-GGA r²SCAN; or the GGA PBEsol. With less exact exchange a trapped carrier tends to spread further. The cell has 216 sites, on r²SCAN's lattice from our DFT code, with the Γ point alone, a cutoff of 400 eV and the PAW files B and N. The starting structure and the spin came from an earlier search over sites, shapes and spins, in r²SCAN and HSE06 in our DFT code. HSE06 relaxed it at that spin, aiming at forces under 0.05 eV/Å. Each method was then made self-consistent at that one structure and spin, from HSE06's orbitals. The contact term includes VASP's perturbative term for the core's polarisation at B and N, which VASP finds with a GGA's potential in every method. The calculation is scalar-relativistic, with no spin–orbit coupling, and so has no g shift and no orbital term. It has no vibrations either. Nuclear spins, moments and abundances are from EasySpin's table, after Stone (IAEA INDC(NDS)-0658 and 0650).", "lab_check": "For nuclei other than transition-metal guests' own, the method passed its check against 73 measured couplings of 45 centres: HSE06's median error in a coupling's size was 7%, with 65 within 30%. DD-PBE0's was 7%, r²SCAN's 10% and PBEsol's 19%. HSE06's median error in 16 measured quadrupole couplings' sizes was 8%, and 58 of 71 centres had the point group of their source's model. Signs weren't checked, and many of the measured values were read from abstracts or from others' tables. Another 8 measured centres have no finished calculation.", "known_error": "In tests in HSE06 on a few centres, the largest coupling of the atom with the most spin changed by up to 7% in a cell twice as large (5 centres, in SiC, AlN, Si₃N₄ and HfO₂), by up to 3% with a higher cutoff and finer grids (9 centres), and by under 1% when relaxed further (10). In the first two of those tests, weaker couplings changed by up to 11% and 6%. All of those were at the Γ point. For five more centres in smaller cells of InGaZnO₄, In₂O₃ and ZnO, three of them at a mean-value point, the higher cutoff and finer grids changed none by over 4%. In narrower gaps the spin reaches further, and the errors are larger: for Se⁺ in Si, in PBEsol, 512 sites on a mesh changed the nearest Si's coupling by about 20%, and a weaker one by over a factor of two. Each PAW file was tested on a few small radicals or free ions, against all-electron X2C in PySCF in the same functional, with the coupling's operator by our own code. Each isotope below has VASP's error in a for the worst test with s-like spin, and for the worst with pure p or d spin, whose a comes from polarisation alone, where there was such a test. Those errors are percentages of the all-electron HSE06 value, and a positive one lies on the side away from zero. With p or d spin, much of r²SCAN's and PBEsol's difference from HSE06 in a is this error in the core's treatment, so b and the atoms' spins compare the functionals more fairly. The field gradients weren't tested in that way. Quadrupole couplings of B, Zn, Ga, Ge and In may be somewhat off. Searching 47 defects again, with three times the random moves, found a state that was over 0.1 eV lower at 5 of their 154 stable charges (3%), all in oxides.", "definitions": "Couplings are for H = S·A·I, with the state's whole spin S, and include the sign of the isotope's magnetic moment. The isotropic part a is the contact term. The axial part b is half of the dipolar principal value of largest size, so an axial tensor has a + 2b along its axis and a − b across it. At g = 2, 28.0 MHz splits a line by 1 mT. Vzz is the electric field gradient's principal value of largest size, and η is |Vxx − Vyy|/|Vzz|. In the methods other than HSE06, b and Vzz are from the principal values whose axes lie nearest to HSE06's. An atom's spin is the net spin, in electrons, of all the space that is nearer to it than to any other atom, so a vacancy's is shared among its neighbours. The parts by angular momentum are those within its PAW sphere, which misses much of a diffuse orbital and can take in some of a neighbour's. Places are in Å from the defect's middle. They and the axes are in the Cartesian frame of the primitive cell below. A small v is a vacancy.", "structure_in_HSE06": {"in_words": "One B lies on a 4-fold site of N, with 4 B at 1.60 to 1.73 Å.", "atoms_as_element_x_y_z_spin": ["B 0.00 0.00 0.00 0.35", "B 0.87 0.87 -1.01 0.02", "B -1.02 0.87 0.87 0.02", "B 0.87 -1.02 0.87 0.02", "B -1.00 -1.01 -1.00 0.31"]}, "spin_on_all_atoms_by_element": {"HSE06": {"B": 0.79, "N": 0.21}, "DD-PBE0": {"B": 0.79, "N": 0.21}, "r²SCAN": {"B": 0.78, "N": 0.22}, "PBEsol": {"B": 0.76, "N": 0.24}}, "isotopes": {"¹¹B": {"I": "3/2", "γ/2π_MHz/T": 13.663, "Q_barn": 0.04059, "natural_abundance_percent": 80.1, "tests_on_radicals": {"with s-like spin": {"all_electron_a_in_HSE06_MHz": 375, "VASP's_error_percent": {"HSE06": 1, "r²SCAN": 2, "PBEsol": 4}}, "with pure p spin": {"all_electron_a_in_HSE06_MHz": -22.0, "VASP's_error_percent": {"HSE06": 99, "r²SCAN": -81, "PBEsol": 5}}, "VASP's_error_in_b_in_HSE06_percent": 2}}, "¹⁴N": {"I": "1", "γ/2π_MHz/T": 3.078, "Q_barn": 0.02044, "natural_abundance_percent": 99.632, "tests_on_radicals": {"with s-like spin": {"all_electron_a_in_HSE06_MHz": 127, "VASP's_error_percent": {"HSE06": 2, "r²SCAN": 13, "PBEsol": 5}}, "with pure p spin": {"all_electron_a_in_HSE06_MHz": 26.2, "VASP's_error_percent": {"HSE06": 6, "r²SCAN": 67, "PBEsol": 22}}, "VASP's_error_in_b_in_HSE06_percent": 3}}}, "about_the_shells": "No symmetry was imposed on the runs. The approximate point group has those of the crystal's operations that keep the nearby atoms within 0.07 Å (0.2 Å in a flexible network, if its bonds match), and the main spins and their couplings within 15%, in HSE06 or on a mesh if one was run. Spins and tensors are averaged over it, since the supercell and its k-point often have less symmetry than the defect. Where they split like nuclei by more than that, the group found is too low. A shell is the nuclei of one element that lie about as far from the defect's middle and whose principal values match within about 5% of the largest, by symmetry or by chance. Its values are their mean, and its place, neighbours and axis are those of one of them. Only the defect's own atoms, those with the most spin and the most strongly coupled are given, and none that lies nearly as close to the defect's image in the next cell. The values are for one frozen structure, whose spin can be gathered on fewer atoms than ESR finds. A real centre that hops or tunnels between like distortions shows their average, and one on another of the host's sites may differ.", "approximate_point_group": "C3v", "shells": [{"nucleus": "¹¹B", "count": 1, "role": "the defect's own and the one with the most spin in HSE06", "place_Å": "0.00 0.00 0.00", "neighbours": "4 B at 1.60 to 1.73 Å", "spin_on_each_atom": {"HSE06": 0.347, "DD-PBE0": 0.346, "r²SCAN": 0.342, "PBEsol": 0.33}, "spin_in_its_sphere_in_HSE06": {"s": 0.011, "p": 0.257}, "isotropic_a_MHz": {"HSE06": 1.56, "DD-PBE0": 2.34, "r²SCAN": 19.8, "PBEsol": 15.7}, "core's_part_of_a_in_HSE06_MHz": -39.1, "axial_b_MHz": {"HSE06": 32.2, "DD-PBE0": 32.1, "r²SCAN": 32.7, "PBEsol": 29.6}, "principal_values_in_HSE06_MHz": [65.9, -30.6, -30.6], "axis_of_b_in_HSE06": "0.58 0.58 0.58", "quadrupole_coupling_eQVzz/h_MHz": {"HSE06": 3.75, "DD-PBE0": 3.73, "r²SCAN": 3.7, "PBEsol": 3.45}, "η_in_HSE06": 0.0}, {"nucleus": "¹¹B", "count": 1, "place_Å": "-1.00 -1.01 -1.00", "from_the_nearest_atom_with_the_most_spin_Å": 1.73, "neighbours": "3 N at 1.55 Å and 1 B at 1.73 Å", "spin_on_each_atom": {"HSE06": 0.315, "DD-PBE0": 0.313, "r²SCAN": 0.314, "PBEsol": 0.279}, "spin_in_its_sphere_in_HSE06": {"s": 0.043, "p": 0.21}, "isotropic_a_MHz": {"HSE06": 176, "DD-PBE0": 174, "r²SCAN": 192, "PBEsol": 144}, "core's_part_of_a_in_HSE06_MHz": -32.9, "axial_b_MHz": {"HSE06": 29.6, "DD-PBE0": 29.4, "r²SCAN": 30.4, "PBEsol": 26.1}, "principal_values_in_HSE06_MHz": [235, 146, 146], "axis_of_b_in_HSE06": "0.58 0.58 0.58", "quadrupole_coupling_eQVzz/h_MHz": {"HSE06": 0.05, "DD-PBE0": 0.04, "r²SCAN": 0.0, "PBEsol": -0.13}}, {"nucleus": "¹¹B", "count": 3, "place_Å": "0.87 0.87 -1.01", "from_the_nearest_atom_with_the_most_spin_Å": 1.6, "neighbours": "3 N at 1.57 to 1.59 Å and 1 B at 1.60 Å", "spin_on_each_atom": {"HSE06": 0.025, "DD-PBE0": 0.025, "r²SCAN": 0.022, "PBEsol": 0.028}, "spin_in_its_sphere_in_HSE06": {"s": 0.002, "p": 0.01}, "isotropic_a_MHz": {"HSE06": 5.83, "DD-PBE0": 5.72, "r²SCAN": 3.86, "PBEsol": 5.45}, "core's_part_of_a_in_HSE06_MHz": -1.4, "axial_b_MHz": {"HSE06": 4.04, "DD-PBE0": 4.02, "r²SCAN": 3.96, "PBEsol": 3.78}, "principal_values_in_HSE06_MHz": [13.9, 1.87, 1.7], "axis_of_b_in_HSE06": "-0.44 -0.44 0.78", "quadrupole_coupling_eQVzz/h_MHz": {"HSE06": -2.64, "DD-PBE0": -2.64, "r²SCAN": -2.71, "PBEsol": -2.55}, "η_in_HSE06": 0.11}, {"nucleus": "¹⁴N", "count": 3, "place_Å": "1.78 1.77 -0.06", "from_the_nearest_atom_with_the_most_spin_Å": 2.51, "neighbours": "4 B at 1.54 to 1.59 Å", "spin_on_each_atom": {"HSE06": 0.036, "DD-PBE0": 0.036, "r²SCAN": 0.038, "PBEsol": 0.039}, "spin_in_its_sphere_in_HSE06": {"s": 0.003, "p": 0.025}, "isotropic_a_MHz": {"HSE06": 9.6, "DD-PBE0": 9.52, "r²SCAN": 10.8, "PBEsol": 8.44}, "core's_part_of_a_in_HSE06_MHz": -1.85, "axial_b_MHz": {"HSE06": 2.13, "DD-PBE0": 2.14, "r²SCAN": 2.27, "PBEsol": 2.29}, "principal_values_in_HSE06_MHz": [13.9, 7.5, 7.46], "axis_of_b_in_HSE06": "0.67 0.67 0.30", "quadrupole_coupling_eQVzz/h_MHz": {"HSE06": -0.21, "DD-PBE0": -0.21, "r²SCAN": -0.2, "PBEsol": -0.14}, "η_in_HSE06": 0.56}, {"nucleus": "¹¹B", "count": 3, "place_Å": "-2.76 -0.95 -2.76", "from_the_nearest_atom_with_the_most_spin_Å": 4.02, "neighbours": "4 N at 1.56 to 1.57 Å", "spin_on_each_atom": {"HSE06": 0.011, "DD-PBE0": 0.011, "r²SCAN": 0.012, "PBEsol": 0.012}, "spin_in_its_sphere_in_HSE06": {"s": 0.002, "p": 0.008}, "isotropic_a_MHz": {"HSE06": 9.66, "DD-PBE0": 9.69, "r²SCAN": 10.7, "PBEsol": 9.17}, "core's_part_of_a_in_HSE06_MHz": -1.19, "axial_b_MHz": {"HSE06": 1.59, "DD-PBE0": 1.59, "r²SCAN": 1.67, "PBEsol": 1.62}, "principal_values_in_HSE06_MHz": [12.8, 8.24, 7.9], "axis_of_b_in_HSE06": "0.59 0.55 0.59", "quadrupole_coupling_eQVzz/h_MHz": {"HSE06": -0.08, "DD-PBE0": -0.08, "r²SCAN": -0.09, "PBEsol": -0.09}}, {"nucleus": "¹⁴N", "count": 3, "place_Å": "-1.87 -1.87 -0.05", "from_the_nearest_atom_with_the_most_spin_Å": 2.64, "neighbours": "4 B at 1.55 to 1.57 Å", "spin_on_each_atom": {"HSE06": 0.025, "DD-PBE0": 0.025, "r²SCAN": 0.026, "PBEsol": 0.027}, "spin_in_its_sphere_in_HSE06": {"s": 0.002, "p": 0.016}, "isotropic_a_MHz": {"HSE06": 4.95, "DD-PBE0": 4.85, "r²SCAN": 6.61, "PBEsol": 3.93}, "core's_part_of_a_in_HSE06_MHz": -1.26, "axial_b_MHz": {"HSE06": 1.81, "DD-PBE0": 1.81, "r²SCAN": 1.93, "PBEsol": 1.83}, "principal_values_in_HSE06_MHz": [8.58, 3.14, 3.13], "axis_of_b_in_HSE06": "0.70 0.70 0.18", "quadrupole_coupling_eQVzz/h_MHz": {"HSE06": 0.27, "DD-PBE0": 0.28, "r²SCAN": 0.28, "PBEsol": 0.3}, "η_in_HSE06": 0.36}, {"nucleus": "¹⁴N", "count": 3, "place_Å": "-0.05 -3.67 -3.66", "from_the_nearest_atom_with_the_most_spin_Å": 5.18, "neighbours": "4 B at 1.56 Å", "spin_on_each_atom": {"HSE06": 0.004, "DD-PBE0": 0.004, "r²SCAN": 0.004, "PBEsol": 0.004}, "spin_in_its_sphere_in_HSE06": {"p": 0.003}, "isotropic_a_MHz": {"HSE06": 1.09, "DD-PBE0": 1.08, "r²SCAN": 1.33, "PBEsol": 0.99}, "core's_part_of_a_in_HSE06_MHz": -0.21, "axial_b_MHz": {"HSE06": 0.28, "DD-PBE0": 0.28, "r²SCAN": 0.32, "PBEsol": 0.31}, "principal_values_in_HSE06_MHz": [1.66, 0.83, 0.8], "axis_of_b_in_HSE06": "-0.13 0.70 0.70", "quadrupole_coupling_eQVzz/h_MHz": {"HSE06": -0.04, "DD-PBE0": -0.04, "r²SCAN": -0.03, "PBEsol": -0.04}}, {"nucleus": "¹⁴N", "count": 3, "place_Å": "-0.05 3.56 3.57", "from_the_nearest_atom_with_the_most_spin_Å": 5.04, "neighbours": "4 B at 1.56 Å", "spin_on_each_atom": {"HSE06": 0.003, "DD-PBE0": 0.003, "r²SCAN": 0.004, "PBEsol": 0.004}, "spin_in_its_sphere_in_HSE06": {"p": 0.002}, "isotropic_a_MHz": {"HSE06": 0.89, "DD-PBE0": 0.89, "r²SCAN": 1.09, "PBEsol": 0.92}, "core's_part_of_a_in_HSE06_MHz": -0.18, "axial_b_MHz": {"HSE06": 0.23, "DD-PBE0": 0.23, "r²SCAN": 0.26, "PBEsol": 0.28}, "principal_values_in_HSE06_MHz": [1.35, 0.68, 0.65], "axis_of_b_in_HSE06": "0.12 0.70 0.70", "quadrupole_coupling_eQVzz/h_MHz": {"HSE06": -0.12, "DD-PBE0": -0.12, "r²SCAN": -0.11, "PBEsol": -0.1}, "η_in_HSE06": 0.31}], "agreement_between_methods": {"about": "Each is against HSE06. The overlap is 1 − Σ|s − s′|/Σ(|s| + |s′|) over all atoms, and is 1 where their spins are the same. The counts and the mean are over the shells above that have a principal value of 5 MHz or more in HSE06, and the mean is of the changes' sizes, in the principal value whose axis lies nearest to that of HSE06's largest. DD-PBE0 has nearly HSE06's share of exact exchange in this host, so their agreement is little test.", "DD-PBE0": {"overlap_of_the_atoms'_spins": 1.0, "shells_with_the_same_sign_of_a": "6 of 6", "same_strongest_shell": true, "mean_change_in_the_largest_principal_value_percent": 1}, "r²SCAN": {"overlap_of_the_atoms'_spins": 0.98, "shells_with_the_same_sign_of_a": "6 of 6", "same_strongest_shell": true, "mean_change_in_the_largest_principal_value_percent": 16}, "PBEsol": {"overlap_of_the_atoms'_spins": 0.95, "shells_with_the_same_sign_of_a": "6 of 6", "same_strongest_shell": true, "mean_change_in_the_largest_principal_value_percent": 10}}, "host_crystal": {"space_group": "F-43m", "primitive_cell_Å": ["1.8049 -1.8049 0.0000", "-1.8049 0.0000 -1.8049", "1.8049 1.8049 0.0000"], "supercell_matrix": [[-3, 0, 3], [-3, 0, -3], [-3, -6, -3]], "nearest_image_Å": 10.8}, "run_times": ["a rough start in PBEsol or PBEsol+U, an HSE06 relaxation, and the couplings in HSE06 and then in the three other methods, in VASP (216 atoms): 1,847 s on 16 vCPUs (Intel Xeon)."]}